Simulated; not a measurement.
{"formula": "Cu2PtSn", "space_group": "Pmmn", "property": "plasma frequency and Fermi velocity", "method": {"name": "r²SCAN", "program": "The DFT code and BoltzTraP2 26.3.1", "known_error": "In our tests on 28 metals, its plasma frequencies missed the measured ones by 13% in the median and were mostly too high, most of all in the magnets Fe and FeSn, at 1.7 and 2.6 times the measured."}, "notes": ["BoltzTraP2 interpolated the bands from 728 irreducible k-points. The sums over the Fermi surface are at 300 K, without spin–orbit coupling. The plasma frequency is Drude's, unscreened. All electrons are taken to have one mean free path λ, which isn't calculated. Correlations that make electrons heavier are left out."], "structure": {"origin_choice": 2, "cell": {"a": 4.409, "b": 5.509, "c": 4.887}, "sites": [["Cu", "4e", 0.25, 0.0018, 0.1453], ["Pt", "2a", 0.25, 0.25, 0.6694], ["Sn", "2b", 0.25, 0.75, 0.6593]], "relaxed_in": "r²SCAN", "starting_structure": "a calculated one from the Open Quantum Materials Database"}, "values": {"plasma_frequency_eV": 6.89, "rms_fermi_velocity_1e5_m_per_s": 8.67, "resistivity_times_mean_free_path_1e-16_ohm_m2": 9.48, "lowest_plasma_frequency_eV": 6.17, "highest_plasma_frequency_eV": 7.61, "resistivity_times_mean_free_path_along_best_axis_1e-16_ohm_m2": 8.06, "resistivity_times_mean_free_path_along_worst_axis_1e-16_ohm_m2": 11.0}, "ground_state": {"method": "r²SCAN", "program": "dft", "energy_above_hull_meV_per_atom": 117, "magnetic_order": "none"}, "notes_on_the_results": {"notes": ["The plasma frequency is 7.61 eV along a, 6.80 along b and 6.17 along c, with a root mean square of 6.89. On their own k-mesh, these sums have 0.36 states per eV and atom at the Fermi level.", "The resistivity times λ is 8.06 × 10⁻¹⁶ Ω m² along a, 9.89 along b and 11.0 along c, with a harmonic mean of 9.48."]}, "run_times": {"this_property": ["r²SCAN single point with band energies (8 atoms, 360 k-points, bands at 112 k-points): 18 s on 4 vCPUs (AMD EPYC).", "r²SCAN single point with band energies, 4 runs (8 atoms, 360 k-points): from 5 s (bands at 300 k-points) to 31 s (bands at 320 k-points) on 16 vCPUs, summing to 58 s.", "BoltzTraP2, band interpolation and Boltzmann transport, 3 runs (8 atoms, 4 bands): from 14 s (112 irreducible k-points) to 15 s (300 irreducible k-points) on 4 vCPUs (AMD EPYC), summing to 43 s.", "Together these used 20 vCPU-minutes."]}}